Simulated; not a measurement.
{"formula": "RbCeMnS3", "space_group": "Cmcm", "property": "effective masses", "method": {"name": "r²SCAN+rVV10 without spin–orbit coupling or phonons, as the bare bands' conductivity masses, averaged over each edge's carriers at 300 K", "program": "The DFT code and BoltzTraP2 26.3.1"}, "notes": ["A carrier's mass is the harmonic mean over directions.", "The distance to the next band is the least at one k-point, among the states within 0.1 eV of the edge.", "The masses are averaged over magnetic domains.", "The moments are held in their order, which a real crystal may have lost at 300 K. Another order, even of nearly the same energy, can halve or double a heavy mass.", "Values are capped at 50 mₑ. A heavier mass is only rough, and the interpolation's noise can make it far too light.", "The remaining notes are on the crystal's structure and ground state.", "r²SCAN leaves the 4f electron of trivalent Ce at the Fermi level, which can make an insulator a metal. A partly filled 4f shell has several states in r²SCAN, and a calculation can end in one that is up to 0.1 eV per atom above the lowest.", "Beside the open 4f shell of trivalent Ce, Eu or Yb, the gap in r²SCAN+rVV10 usually opens at the 4f levels, and was 4 to 8 times too narrow in our tests on five oxides.", "r²SCAN+rVV10 can choose the wrong magnetic order, or give one to a crystal that really has none."], "caution": "Some of these results are doubtful; see the notes after them.", "values": {"electron_mass_mₑ": 4.7, "electron_masses_by_direction_mₑ": {"along c": 1.8, "along a": 25, "along b": 46}, "electron_density_of_states_mass_mₑ": 6.0, "effective_density_of_conduction_states_at_300_K_per_cm3": 3.7e+20, "distance_to_the_next_conduction_band_of_its_spin_eV": 0.07, "hole_mass_mₑ": "over 50", "hole_masses_by_direction_mₑ": {"along c": "over 50", "along a": "over 50", "along b": "over 50"}, "hole_density_of_states_mass_mₑ": 25, "effective_density_of_valence_states_at_300_K_per_cm3": 3.2e+21, "distance_to_the_next_valence_band_of_its_spin_eV": 0.0}, "structure": {"cell": {"a": 4.171, "b": 14.301, "c": 11.089}, "sites": [["Rb", "4c", 0, 0.2592, 0.25], ["Ce", "4a", 0, 0, 0], ["Mn", "4c", 0, 0.5371, 0.25], ["S", "4c", 0, 0.9455, 0.25], ["S", "8f", 0, 0.3758, 0.5699]], "relaxed_in": "r²SCAN+rVV10", "starting_structure": "a calculated one from the Alexandria database"}, "ground_state": {"method": "r²SCAN+rVV10", "program": "dft", "energy_above_hull_meV_per_atom": 31, "magnetic_order": "antiferromagnetic"}, "notes_on_the_results": {"notes": ["Holes: 120 mₑ along c, 270 along a and 500 along b, with a harmonic mean of 210. Their density-of-states mass, with all bands and valleys, is 25.3 mₑ. At the edge's own wavevector, the next band of its spin lies 0.03 eV lower. Among the states within 0.1 eV of the edge, that vertical distance falls to zero.", "HSE06 puts a band edge in another valley, so the masses may differ from these.", "The gap of these bands, 0.69 eV, is well under HSE06's, 3.07, but HSE06 can overstate the gaps of such compounds, so either may be the nearer.", "The conduction band may be cerium's 4f, which r²SCAN misplaces.", "The magnetic cell is twice as large as the crystal's primitive cell. That folds the bands, so the next band can be the same one, brought from another wavevector.", "A check of the slopes at some points suggests that the interpolation makes the holes about 9% too heavy."], "on_the_method": {"known_error": "We have no test on magnets or on bands as narrow as its electrons' and holes', whose masses depend strongly on the functional, and whose real carriers often hop as small polarons."}}, "run_times": {"this_property": ["r²SCAN+rVV10 single point with band energies, 5 runs (24 atoms, 60 k-points, spin-polarised): from 4.0 min (bands at 32 k-points) to 15 min (bands at 320 k-points) on 16 vCPUs, summing to 49 min.", "BoltzTraP2, band interpolation and Boltzmann transport (24 atoms, 20 bands, 378 irreducible k-points): 7 s on 4 vCPUs (Intel Xeon).", "Together these used 13 vCPU-hours."]}}